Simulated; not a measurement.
{"property": "capture of carriers at a defect's level", "host": "β-Ga₂O₃", "formula": "Ga2O3", "space_group": "C2/m", "defect": "C on a site of O next to Ti on a site of Ga", "symbol": "C_O–Ti_Ga", "level": "(+2/+1)", "lies_on": "site 2 of Ga's 2 kinds (6 O at a mean 2.00 Å in the crystal) and site 3 of O's 3 kinds (3 Ga at a mean 1.87 Å in the crystal)", "method": "Every value is calculated by DFT, and not measured, in our plane-wave PAW DFT code. Each is under its method's name: the screened hybrid HSE06; DD-r²SCAN, which is r²SCAN with a share of 1/ε∞ = 0.265 of unscreened exact exchange; the middle-range hybrid HISS; or plain r²SCAN, whose gap is too narrow. The cell has 170 sites, on r²SCAN's lattice, with one mean-value k-point and smooth cutoffs centred on 510 eV (HSE06 and HISS) and 540 eV (DD-r²SCAN and r²SCAN). Each charge's start came from a search of many sites, shapes and spins in r²SCAN and HSE06, on an earlier build. HSE06 relaxed those starts. To find two states that a downhill path joins, one charge's structure is then given the other charge and relaxed. Each method relaxed both states at those spins, and followed each along the line through the minima, with closed shells kept unpolarised. Lower electronic states were searched for at both minima's structures, and not at the other points. The points take a looser SCF tolerance than the default, which moved a test's energy by under 0.2 meV. Where the carrier leaves its orbital on the defect, the difference of the two curves is extended as a straight line. Levels have Kumagai and Oba's correction (Phys. Rev. B 89, 195205), and count from that method's own band edges. The ions beyond the cell are added, as a second vibration that a point charge displaces, to the relaxation energies, Huang–Rhys factors, light, barriers and cross-sections. Cross-sections follow Alkauskas, Yan and Van de Walle (Phys. Rev. B 90, 075202), on each method's anharmonic curves. All take HSE06's electron–phonon coupling with the bands within 26 meV of the edge, uncorrected for the cell's charge, and a point charge's Sommerfeld factor at HSE06's harmonic mean mass. That analysis is by our own code. There is no spin–orbit coupling, dispersion term, vibrational entropy or narrowing of the gap by vibrations.", "lab_check": {"result": "This kind missed most of the marks that were set before it was compared with measurements. Only its levels passed. The figures are HSE06's, mostly for Si, Ge and GaN, and no gate oxide or silicon nitride was checked.", "levels": "Passed in HSE06 and DD-r²SCAN, and missed in the other two. 55 of 57 were found, and missed by 0.13 eV on average (10% of the gap), and by up to 0.67. DD-r²SCAN's missed by 0.13, HISS's by 0.18 and r²SCAN's by 0.28. Differences within a host missed by 0.14 eV, which is 90% of their mean size, though those over 0.2 eV had the right sign in 93% of pairs. The only three in oxides (Ga₂O₃ and ZnO) were all about 0.4 eV too shallow (34 to 71% of their depth). HSE06's gaps of GaN and AlN are 8% too narrow, and the other hybrids' 5 to 16% too wide. Oxides' gaps may be further off.", "relaxation_energies": "Missed. 20 were too large by 0.17 eV on average (53% of the measured mean), as an offset and not a factor, and the other hybrids' were larger still. In GaN about 0.07 eV of that comes from how the measured ones are defined. Changes within a host were good to 28%, and those over 0.1 eV had the right sign in 96% of pairs. Ten phonon energies were 37% too low, largely as they leave out the ions beyond the cell.", "light": "Missed. All 16 energies were too low, by 0.45 eV on average (17%; DD-r²SCAN's missed by 12% and HISS's by 11%) and by up to 1.3 in ZnO, though changes over 0.2 eV within a host all had the right sign. Ten widths in GaN were within 11% on average, but their order was unreliable.", "cross_sections": "Missed badly. 30 of 44 got a value. The 16 that release under three times their relaxation energy were off by a median factor of 10, and by up to 10⁵. The other 14 were off by a median factor of about 6,000, and by up to 10¹⁰ or more, nearly all too low, as were all 7 at attractive centres.", "barriers": "Missed. The cross-sections' own had a value for only 11, which missed by 0.02 eV on average, or as much as their size. Of the 16 classical barriers on the curves, 8 were under 0.1 eV, and the rest were 0.12 to 2.3 eV. So a high barrier or a small cross-section here doesn't show that the real capture is slow."}, "known_error": "A random sample, of 69 levels of 25 defects, was repeated in HSE06 in a cell about twice as large, at one k-point. In gaps over 2 eV the levels moved by 0.3% of the gap on average, the relaxation energies by 1.5% of their mean and the barriers by 5% of theirs. In narrower gaps those were 1.3%, 7% and 27%, the last mostly in a few cases. Cross-sections typically moved under twofold, but at worst by over 10⁵ (in Ge). By the later, fuller set of those repeats, about one in nine distances between the minima, and one in seven Huang–Rhys factors, moved by 10% or more. Searching 26 crossings in all coordinates changed their barriers by about 20% of their mean, and lowered 5 by over 0.1 eV. In a small cell, VASP's HSE06 repeated 172 sums of the two relaxation energies to 0.3% of their mean in the wider gaps, and to 0.5% in the narrower. In one more it ended in another electronic state, and was 55% higher. A barrier that rests on an extended curve is rough. Searching 61 defects again, with three times the random moves, found a lower state at 7 of their 183 stable charges (4%).", "definitions": "Q is the mass-weighted distance along the straight line from the higher charge's minimum (x = 0) to the lower's (x = 1). A charge's relaxation energy is its energy at the other's structure above its own minimum. Its phonon energy is from the cell's curvature along Q about that minimum, and its Huang–Rhys factor counts the phonons in its relaxation. A barrier on the curves is the least classical energy at which the two states meet, with the carrier at its band's edge. Tunnelling or a crossing off the line can make a real activation energy far lower, and a repulsive centre's field adds to it. Marcus's is (released − λ)²/4λ, for the mean relaxation energy λ, where the two are within twofold. A capture is inverted if it releases more than the final charge's relaxation energy. Light's energies are vertical ones, between the level and that band's edge. They're given where they lie in the gap and both charges keep the carrier on the defect, and don't show that it glows. A width is at half height, for a Gaussian. It takes one vibration along the line for all those in the cell, and so is narrower than they would give wherever soft and stiff ones both take part. A cross-section is for direct capture by many phonons alone, into one final structure, and is the coefficient over √(3kT/m), with the density-of-states mass. It leaves out capture through excited or hydrogen-like states, other vibrations, Auger capture and light, so a real one can be far larger. The carrier is taken to be in its band, though many oxides trap holes by themselves. A host's atom between the sites, with an empty site beside it, has sometimes just swung aside by about 1 Å, with its bonds whole. A small v is a vacancy.", "notes_with_values_in_HSE06_unless_they_name_another_method": ["In this host HSE06 traps a hole with no defect, about 0.24 eV from its band's edge. So a defect binds one only by as much as its level is deeper than that.", "Some of these results are doubtful; see the notes after them."], "band_gap_eV": {"HSE06": 4.21, "DD-r²SCAN": 5.54, "HISS": 5.39, "r²SCAN": 3.02}, "level_above_valence_band_eV": {"HSE06": 1.41, "DD-r²SCAN": 2.17, "HISS": 2.05, "r²SCAN": 0.62}, "distance_between_the_minima_u½Å": {"HSE06": 2.07, "DD-r²SCAN": 2.12, "HISS": 2.17, "r²SCAN": 1.97}, "longest_move_of_an_atom_Å": {"HSE06": 0.15, "DD-r²SCAN": 0.16, "HISS": 0.16, "r²SCAN": 0.16}, "part_of_each_relaxation_energy_from_ions_beyond_the_cell_eV": 0.3, "states": [{"charge": 2, "net_spin_μB": 1, "structure_in_HSE06": "One C lies 0.77 Å from a 3-fold site of O, with 1 O at 1.42 Å, 2 Ga at 1.99 to 2.00 Å and 1 Ti at 2.30 Å. One Ti lies on a 6-fold site of Ga, with 5 O at 1.85 to 2.12 Å and 1 C at 2.30 Å. Those two atoms are 2.30 Å apart.", "relaxation_energy_eV": {"HSE06": 1.11, "DD-r²SCAN": 1.21, "HISS": 1.27, "r²SCAN": 0.96}, "phonon_energy_meV": {"HSE06": 40, "DD-r²SCAN": 42, "HISS": 41, "r²SCAN": 40}, "Huang_Rhys_factor": {"HSE06": 24.0, "DD-r²SCAN": 26.0, "HISS": 27.0, "r²SCAN": 20.0}}, {"charge": 1, "net_spin_μB": 0, "structure_in_HSE06": "One C lies 0.68 Å from a 3-fold site of O, with 1 O at 1.53 Å, 2 Ga at 1.97 Å and 1 Ti at 2.04 Å. One Ti lies on a 6-fold site of Ga, with 5 O at 1.89 to 2.14 Å and 1 C at 2.04 Å. Those two atoms are 2.04 Å apart.", "relaxation_energy_eV": {"HSE06": 1.28, "DD-r²SCAN": 1.37, "HISS": 1.41, "r²SCAN": 1.17}, "phonon_energy_meV": {"HSE06": 46, "DD-r²SCAN": 47, "HISS": 47, "r²SCAN": 46}, "Huang_Rhys_factor": {"HSE06": 25.0, "DD-r²SCAN": 26.0, "HISS": 27.0, "r²SCAN": 23.0}}], "electron_capture": {"reaction": "C_O–Ti_Ga(+2) + e⁻ → C_O–Ti_Ga(+1)", "centre": "attractive", "energy_released_eV": {"HSE06": 2.8, "DD-r²SCAN": 3.37, "HISS": 3.34, "r²SCAN": 2.4}, "Marcus's_barrier_eV": {"HSE06": 0.54, "DD-r²SCAN": 0.84, "HISS": 0.75, "r²SCAN": 0.42}, "emitted_light_eV": {"HSE06": 1.52, "DD-r²SCAN": 2.0, "HISS": 1.93, "r²SCAN": 1.23}, "its_width_at_0_K_eV": {"HSE06": 0.6, "DD-r²SCAN": 0.62, "HISS": 0.63, "r²SCAN": 0.59}, "absorbed_light_that_frees_the_carrier_eV": {"HSE06": 3.91, "DD-r²SCAN": 4.58, "HISS": 4.61}, "doubts_on_the_cross_section": "An attractive centre often captures much faster through its hydrogen-like states.", "direct_multiphonon_cross_section_at_300_K_cm²": {"HSE06": 8.5e-19, "DD-r²SCAN": 3.1e-21, "HISS": 1.2e-20, "r²SCAN": 1.4e-17}, "its_range_among_the_hybrids_in_decades": 2.4, "in_HSE06": {"coupling_eV_per_u½Å": 0.049, "coupling_taken_at": "C_O–Ti_Ga(+2)", "Sommerfeld_factor_at_300_K": 15.0, "coefficient_at_300_K_cm³_per_s": 1.9e-11, "cross_section_cm²": {"150 K": 2.1e-19, "450 K": 4.2e-18}, "its_activation_energy_near_300_K_eV": 0.09}}, "hole_capture": {"reaction": "C_O–Ti_Ga(+1) + h⁺ → C_O–Ti_Ga(+2)", "centre": "repulsive", "energy_released_eV": {"HSE06": 1.41, "DD-r²SCAN": 2.17, "HISS": 2.05, "r²SCAN": 0.62}, "barrier_rests_on_an_extended_curve_in": "HSE06, DD-r²SCAN, HISS and r²SCAN", "barrier_on_the_curves_eV": {"HSE06": 0.01, "r²SCAN": 0.05}, "Marcus's_barrier_eV": {"HSE06": 0.01, "DD-r²SCAN": 0.15, "HISS": 0.09, "r²SCAN": 0.05}, "emitted_light_eV": {"HSE06": 0.3, "DD-r²SCAN": 0.96, "HISS": 0.78}, "absorbed_light_that_frees_the_carrier_eV": {"HSE06": 2.68, "DD-r²SCAN": 3.54, "HISS": 3.46, "r²SCAN": 1.8}, "doubts_on_the_cross_section": "A point charge overstates the repulsion of so heavy or weakly screened a carrier.", "direct_multiphonon_cross_section_at_300_K_cm²": {"HSE06": 6.8e-20, "DD-r²SCAN": 1.3e-21, "HISS": 5.6e-21, "r²SCAN": 1.6e-20}, "its_range_among_the_hybrids_in_decades": 1.7, "in_HSE06": {"coupling_eV_per_u½Å": 0.019, "coupling_taken_at": "C_O–Ti_Ga(+2)", "Sommerfeld_factor_at_300_K": 1.4e-05, "coefficient_at_300_K_cm³_per_s": 4.1e-13, "cross_section_cm²": {"150 K": 2.3e-21, "450 K": 3.2e-19}, "its_activation_energy_near_300_K_eV": 0.11}}, "agreement_between_methods": {"the_level_lies": {"in the gap's lower half": "HSE06, DD-r²SCAN, HISS and r²SCAN"}, "the_lower_barrier_on_the_curves_is": {"the hole's": "HSE06, DD-r²SCAN, HISS and r²SCAN"}, "the_electron's_capture_is": {"inverted": "HSE06, DD-r²SCAN, HISS and r²SCAN"}, "the_hole's_capture_is": {"inverted": "HSE06, DD-r²SCAN and HISS", "not inverted": "r²SCAN"}, "range_of_λ_among_the_hybrids_as_percent_of_its_mean": 12}, "atoms_in_HSE06": {"orbital_that_takes_the_carrier": "By Löwdin's projections at x = 0.5 and one k-point, which can make like atoms differ, it has 48% on C1 (mostly p), 21% on Ti1 (mostly d) and 6% on O1 (mostly p), and 1% on the half of the atoms that is furthest from the defect.", "bonds_and_near_distances_that_change_most_Å_from_+2_to_+1": ["C1–Ti1 2.304 → 2.036", "O4–Ti1 1.871 → 2.000", "Ga3–O1 2.345 → 2.227", "O1–C1 1.420 → 1.529", "O4–Ga5 2.212 → 2.120", "O4–Ga4 2.193 → 2.107"], "columns": "atom | place at x = 0, in Å from the defect's middle | move to x = 1, in Å | moments at x = 0 and 1, in μB | Bader charges likewise", "nearest_atoms": ["C1 | -1.13 0.00 0.23 | 0.14 0.00 -0.07 | 0.47 0.00 | -0.40 -0.78", "Ti1 | 1.13 0.00 -0.23 | -0.12 0.00 0.00 | 0.19 0.00 | 2.35 2.29", "O1 | -1.32 0.00 1.64 | -0.04 0.00 0.01 | 0.09 0.00 | -1.24 -1.21", "O2 | 1.20 -1.47 -1.36 | 0.03 -0.03 0.00 | 0.00 0.00 | -1.27 -1.31", "O3 | 1.20 1.46 -1.36 | 0.04 0.03 -0.01 | 0.00 0.00 | -1.28 -1.31", "O4 | 2.88 -0.01 0.41 | -0.02 0.00 0.09 | 0.02 0.00 | -1.29 -1.33", "Ga1 | -1.92 1.57 -0.70 | 0.01 -0.06 -0.01 | 0.04 0.00 | 1.82 1.79", "Ga2 | -1.91 -1.57 -0.71 | 0.00 0.06 -0.01 | 0.04 0.00 | 1.82 1.79", "O5 | 0.88 -1.52 1.21 | 0.01 -0.03 0.02 | 0.01 0.00 | -1.34 -1.34", "O6 | 0.87 1.52 1.22 | 0.01 0.03 0.02 | 0.01 0.00 | -1.34 -1.34", "Ga3 | -3.65 0.01 1.86 | 0.08 0.00 -0.03 | 0.01 0.00 | 2.03 2.03", "Ga4 | 2.73 -1.57 1.95 | -0.01 0.03 -0.01 | 0.00 0.00 | 2.05 2.05", "Ga5 | 2.72 1.57 1.96 | 0.00 -0.03 -0.01 | 0.00 0.00 | 2.05 2.05", "Ga6 | 4.30 -0.01 -0.86 | -0.07 0.00 0.05 | 0.00 0.00 | 1.98 1.97"]}, "curves_in_HSE06": {"columns": "x | Q in u½Å | the cell's energy in eV above its own minimum, of C_O–Ti_Ga(+2) | of C_O–Ti_Ga(+1). Brackets mark a point that the curve leaves out, as one charge's electrons are changing their state there or before it, and a dash one that wasn't obtained.", "points": ["-1.75 | -3.64 | 2.602 | (6.021)", "-1.29 | -2.67 | 1.402 | (4.606)", "-0.85 | -1.75 | 0.601 | 3.128", "-0.41 | -0.84 | 0.139 | 1.875", "0.00 | 0.00 | 0.000 | 0.980", "0.25 | 0.52 | 0.053 | 0.565", "0.50 | 1.04 | 0.212 | 0.258", "0.75 | 1.55 | 0.480 | 0.066", "1.00 | 2.07 | (0.811) | 0.000", "1.37 | 2.83 | (1.408) | 0.155", "1.71 | 3.55 | (2.249) | 0.623", "2.04 | 4.24 | (3.150) | 1.428", "2.37 | 4.91 | – | 2.634"]}, "host_crystal": {"primitive_cell_Å": ["0.0000 3.0398 0.0000", "-1.3888 0.0000 5.6410", "6.1283 -1.5199 0.0022"], "supercell_matrix": [[-2, -2, -1], [-4, 1, 0], [1, -1, -2]], "nearest_image_Å": 12.6, "means_over_directions_in_r²SCAN": {"optical_permittivity": 3.78, "static_permittivity": 11.0, "mean_longitudinal_optical_phonon_meV": 80}, "masses_of_one_band_and_valley_in_HSE06": {"electron": {"density_of_states": 0.27, "harmonic_mean": 0.27}, "hole": {"density_of_states": 3.7, "harmonic_mean": 3.6}}}, "notes_on_the_results": {"notes_with_values_in_HSE06_unless_they_name_another_method": ["This C_O–Ti_Ga(+2) lies 0.20 eV above the lowest that was found at that charge, which lies on site 1 of O's 3 kinds (3 Ga at a mean 1.91 Å in the crystal) and site 2 of Ga's 2 kinds (6 O at a mean 2.00 Å in the crystal). The level between the two charges' lowest states, which needs a change of site, is at 1.61 eV from the valence band's edge.", "C_O–Ti_Ga(+2) is never the lowest charge (a negative U), by at least 0.39 eV: +3 and +1 are equal at 2.00 eV from the valence band's edge, though their lowest states and its own aren't all on one kind of site.", "In the search for starts this pair at +2 lay above its separated parts at every Fermi level, so there it isn't bound, and would last only while they can't move.", "In HSE06, DD-r²SCAN, HISS and r²SCAN the carrier changes its orbital on the defect between the minima. The curves keep to one orbital, so barriers beyond that change are less sure."]}, "run_times": ["HSE06 relaxation and search for lower electronic states in our DFT code, 4 runs (170 atoms): 30 to 42 s each on one H100.", "HSE06 in our DFT code: both charges' relaxations, the points of both curves, and the searches for lower electronic states (170 atoms): 236 s on one H100.", "HSE06 relaxation of the perfect supercell, and band edges in the primitive cell, in our DFT code (170 atoms): 19 s on one H200.", "HSE06 electron–phonon couplings with the band edges in our DFT code (170 atoms): 167 s on one H100.", "DD-r²SCAN in our DFT code: both charges' relaxations, the points of both curves, and the searches for lower electronic states (170 atoms): 307 s on one H100.", "DD-r²SCAN relaxation of the perfect supercell, and band edges in the primitive cell, in our DFT code (170 atoms): 17 s on one H200.", "HISS in our DFT code: both charges' relaxations, the points of both curves, and the searches for lower electronic states (170 atoms): 344 s on one H100.", "HISS relaxation of the perfect supercell, and band edges in the primitive cell, in our DFT code (170 atoms): 51 s on one H200.", "r²SCAN in our DFT code: both charges' relaxations, the points of both curves, and the searches for lower electronic states (170 atoms): 934 s on 32 vCPUs (Intel Xeon 6975P-C).", "r²SCAN relaxation of the perfect supercell, and band edges in the primitive cell, in our DFT code (170 atoms): 20 s on 32 vCPUs (AMD EPYC)."]}